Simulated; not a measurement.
{"film": "amorphous In–Ga–Zn oxide (In:Ga:Zn = 1:3:6)", "defect": "an oxygen vacancy", "method": "Plane-wave PAW DFT in VASP 6.6.1, with the potentials In_d, Ga_d_GW, Zn, O and H, at 450 eV, in a periodic amorphous cell of about 72 metal atoms, made self-consistent at the one k-point (¼, ¼, ¼). Each run begins with a rough one in PBEsol, which in a charged cell gives a BRMIX warning, as it starts from neutral atoms. Every run is a single point at a structure that r²SCAN relaxed in our DFT code, in a cell that a learned potential had quenched. A defect's structure is a minimum from a search about one site. It needn't be the lowest there, nor its charge the stable one. The cell has one defect for about 100 O, and a uniform background cancels any charge. Its O are matched to the perfect film's by the least movement, which also names any vacant site, and a distance from the defect is from the nearest of that site and its H. r²SCAN and LAK are meta-GGAs, and HSE06 is a screened hybrid. A quadrupole coupling, as NMR sees it, is C_Q = eQV_zz/h, where V_zz is the largest principal value in size of the electric field gradient at the nucleus, with the atoms at rest and no spin. η is that tensor's asymmetry, from 0 to 1, and near 1 the sign of C_Q means little. Q is 2.85783 for ²H, −25.58 for ¹⁷O, 772 for ¹¹⁵In, 107 for ⁷¹Ga and 122 for ⁶⁷Zn, in mb (Pyykkö, Mol. Phys. 116, 1328, 2018), the last good to 8%. The cores are frozen, so their polarisation is left out. The atoms described are any H, any hydroxyl's O, the nearest metal to any H on metal and, where electrons are trapped, the nearby metal or pair of metals whose spheres gain most s electrons in r²SCAN. Beside an H, those must also match the metals that hold the electrons in our DFT code. If that leaves no O or no metal, the most changed one is added, which is that within 4 Å whose 1s level the defect moves most, up or down. In, Ga and Zn count as bonded to O within 2.65, 2.35 and 2.5 Å, and to H within 2.45, 2.2 and 2.25, and H to O within 1.3.", "film's_making": "The film is modelled by 8 cubic, periodic and stoichiometric cells of 154 atoms, with no surface and no hydrogen of their own. A learned potential cooled each from a melt, at 10 K/ps from 1,900 to 700 K, at no pressure. r²SCAN relaxed the cells to zero pressure, though a cube keeps a shear stress of about 1 GPa, and aged them: it put a vacancy (neutral, and +2) or a proton at each O, or a hydride beside each metal atom, relaxed, undid that and relaxed again, and kept any form that was over 0.04 eV lower with no O–O or metal–metal bond. A wider search can still find lower ones. A sputtered or ALD film isn't made so, and its structure may differ.", "known_errors": "Against PySCF's r²SCAN with all electrons in 11 small molecules, the gradients at In, Ga and Zn were on average 10 to 12% too small with the usual potentials, and 2 to 4% with semicore ones, which free the next s and p shells. With either they were about 4% too small at O, and 3% too large at H. In four cells of amorphous InGaZnO₄, semicore potentials raised In's by 10%, Ga's by 9% and Zn's by 4%. No value here is corrected for that. In five defects' cells with the usual potentials, a cutoff of 600 eV or four k-points moved an element's in r²SCAN by under 1% on average. No larger cell was tried, and no second code has repeated a film.", "lab_check": "Against seven measured couplings of Zn, Ga and O in crystalline oxides and hydroxides, r²SCAN's median miss was 20%, which misses our bar of 15%, LAK's 20% and HSE06's 18%. r²SCAN's were 20 to 26% too small at three Ga, 43% at the one Zn, and up to 17% too large at three O. With semicore potentials, which we tried afterwards, its median miss was 18%. We found none at In or H, or in a film.", "series": "Quadrupole couplings: oxygen vacancies in amorphous In–Ga–Zn oxide (In:Ga:Zn = 1:3:6)", "cell": {"name": "cell 1, site 139", "atoms_with_no_defect": "In7 Ga21 Zn42 O84", "side_Å": 12.53, "film's_density_g/cm³": 5.44}, "charge": "0", "metals_about_the_vacant_site_in_the_perfect_film": "InGaZn", "atoms_within_4_Å_of_the_defect_or_described_below,_by_their_numbers_in_this_cell,_xyz_in_Å": "the vacant site: 0.00 0.00 0.00; Ga 9: 1.59 0.69 0.22; In 2: -1.48 0.44 0.85; Zn 51: -0.73 -2.34 0.01; O 125: -1.79 1.00 -1.78; O 145: 0.67 -2.45 1.20; O 121: -2.38 -1.70 0.89; O 104: -0.98 -0.31 2.89; O 142: 1.93 1.25 2.04; O 95: 3.04 -0.40 -0.29; Zn 37: 0.20 1.22 3.07; O 81: -1.35 2.39 2.07; O 119: 2.60 2.28 -0.35; O 87: 0.42 2.13 -2.73; Zn 66: 0.40 -1.76 3.00; Ga 16: -1.11 2.79 -1.89; In 6: -0.66 0.50 -3.57; O 106: -0.12 -1.47 -3.36; O 115: -3.54 0.82 0.64; O 132: -0.54 3.73 -0.41; O 83: -1.58 -3.37 -1.34", "nuclei": [{"nucleus": "¹⁷O of atom 145", "is": "the most changed O within 4 Å", "neighbours_(and_how_many_O_each_metal_has)": "Zn at 1.85 Å (3 O), Zn at 1.90 Å (4 O), Zn at 1.94 Å (4 O)", "from_the_defect_Å": 2.81, "in_the_perfect_film": "Zn at 1.86 Å (4 O), Zn at 1.90 Å (4 O), Zn at 1.92 Å (4 O)", "moved_from_there_Å": 0.11, "in_the_perfect_film_in_r²SCAN": {"C_Q_MHz": 4.51, "η": 0.53}, "C_Q_MHz": {"r²SCAN": 4.44, "LAK": 4.16, "HSE06": 4.57}, "η": {"r²SCAN": 0.59, "LAK": 0.63, "HSE06": 0.57}}, {"nucleus": "⁷¹Ga of atom 9", "is": "a metal with a share of the trapped electrons", "neighbours": "O at 1.88, 1.93 and 1.97 Å; nearest metal Zn at 2.97 Å", "from_the_defect_Å": 1.75, "in_the_perfect_film": "O at 1.83, 1.84, 1.89 and 1.92 Å; nearest metal Zn at 2.96 Å", "moved_from_there_Å": 0.19, "s_electrons_gained_in_r²SCAN": 0.1, "in_the_perfect_film_in_r²SCAN": {"C_Q_MHz": 20.9, "η": 0.89}, "C_Q_MHz": {"r²SCAN": 16.5, "LAK": 17.1, "HSE06": 16.9}, "η": {"r²SCAN": 0.9, "LAK": 0.96, "HSE06": 0.92}}, {"nucleus": "¹¹⁵In of atom 2", "is": "a metal with a share of the trapped electrons", "neighbours": "O at 2.11, 2.24, 2.30 and 2.32 Å; nearest metal Zn at 2.89 Å", "from_the_defect_Å": 1.76, "in_the_perfect_film": "O at 2.05, 2.13, 2.13, 2.17 and 2.19 Å; nearest metal Zn at 2.91 Å", "moved_from_there_Å": 0.41, "s_electrons_gained_in_r²SCAN": 0.08, "in_the_perfect_film_in_r²SCAN": {"C_Q_MHz": -197, "η": 0.8}, "C_Q_MHz": {"r²SCAN": -232, "LAK": -239, "HSE06": -250}, "η": {"r²SCAN": 0.21, "LAK": 0.23, "HSE06": 0.23}}], "other_atoms_within_4_Å": {"columns": "the atom (and its neighbours), its distance from the defect in Å, C_Q in MHz in the perfect film in r²SCAN, the same here in r²SCAN, LAK and HSE06, and η here in r²SCAN", "rows": ["Zn 51 (3 O, was 4 O) 2.45 22.3 45.0 45.5 45.9 0.70", "O 125 (InGaZn) 2.71 4.53 3.86 3.73 4.03 0.75", "O 121 (InGaZn2) 3.05 -3.76 4.81 4.63 4.92 0.71", "O 104 (InZn3) 3.07 -1.93 -2.40 -2.22 -2.49 0.55", "O 142 (Ga2Zn2) 3.08 -2.02 -1.95 -1.81 -2.09 0.40", "O 95 (Ga2Zn) 3.08 5.14 5.41 5.12 5.53 0.60", "Zn 37 (5 O) 3.31 22.8 21.8 22.3 22.3 0.91", "O 81 (In2GaZn) 3.44 5.38 5.73 5.31 6.01 0.16", "O 119 (GaZn3) 3.48 -2.56 -2.70 -2.65 -2.74 0.53", "O 87 (InGaZn) 3.49 4.05 4.84 4.53 5.06 0.74", "Zn 66 (4 O) 3.50 23.8 22.8 23.2 23.1 0.40", "Ga 16 (4 O) 3.54 12.4 15.2 15.3 15.5 0.12", "In 6 (5 O) 3.66 240 217 214 230 0.32", "O 106 (InGaZn) 3.67 5.11 5.04 4.66 5.25 0.40", "O 115 (In2Zn) 3.69 4.59 4.63 4.28 4.90 0.86", "O 132 (Ga2Zn) 3.79 4.99 5.23 4.88 5.44 0.53", "O 83 (GaZn3) 3.96 -1.27 -1.23 -1.27 -1.18 0.34"]}, "run_times": ["r²SCAN ground state, with core levels and field gradients, in VASP, 2 runs (153 to 154 atoms): 414 to 429 s each on 16 vCPUs (Intel Xeon).", "LAK ground state, with core levels and field gradients, in VASP (153 atoms): 646 s on 16 vCPUs (AMD EPYC).", "HSE06 ground state, with core levels and field gradients, in VASP (153 atoms): 2,786 s on 16 vCPUs (Intel Xeon)."]}